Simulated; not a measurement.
{"formula": "La4Cu2Au5", "space_group": "P2/m", "property": "plasma frequency and Fermi velocity", "method": {"name": "r²SCAN", "program": "The DFT code and BoltzTraP2 26.3.1", "known_error": "In our tests on 28 metals, its plasma frequencies missed the measured ones by 13% in the median and were mostly too high, most of all in the magnets Fe and FeSn, at 1.7 and 2.6 times the measured."}, "notes": ["BoltzTraP2 interpolated the bands from 12032 irreducible k-points. The sums over the Fermi surface are at 300 K, without spin–orbit coupling. The plasma frequency is Drude's, unscreened. All electrons are taken to have one mean free path λ, which isn't calculated. Correlations that make electrons heavier are left out."], "values": {"plasma_frequency_eV": 3.49, "rms_fermi_velocity_1e5_m_per_s": 3.92, "resistivity_times_mean_free_path_1e-16_ohm_m2": 17.2, "lowest_plasma_frequency_eV": 3.11, "highest_plasma_frequency_eV": 3.93, "resistivity_times_mean_free_path_along_best_axis_1e-16_ohm_m2": 14.3, "resistivity_times_mean_free_path_along_worst_axis_1e-16_ohm_m2": 21.2}, "structure": {"cell": {"a": 7.633, "b": 3.987, "c": 8.757, "beta": 91.06}, "sites": [["La", "2m", 0.2332, 0, 0.3746], ["La", "2m", 0.2779, 0, 0.8641], ["Cu", "2n", 0.4375, 0.5, 0.622], ["Au", "1b", 0, 0.5, 0], ["Au", "2n", 0.0977, 0.5, 0.6398], ["Au", "2n", 0.3747, 0.5, 0.1281]], "relaxed_in": "r²SCAN", "starting_structure": "a calculated one from the Alexandria database"}, "ground_state": {"method": "r²SCAN", "program": "dft", "energy_above_hull_meV_per_atom": 49, "magnetic_order": "none"}, "notes_on_the_results": {"notes": ["The plasma frequency is 3.93 eV at 5° from c, 3.40 along b and 3.11 at 5° from the normal to the bc plane, with a root mean square of 3.49. On their own k-mesh, these sums have 0.74 states per eV and atom at the Fermi level.", "The resistivity times λ is 14.3 × 10⁻¹⁶ Ω m² at 3° from c, 17.5 along b and 21.2 at 3° from the normal to the bc plane, with a harmonic mean of 17.2."]}, "run_times": {"this_property": ["r²SCAN single point with band energies, 29 runs (11 atoms, 168 k-points): from 21 s (bands at 88 k-points) to 73 s (bands at 860 k-points) on 16 vCPUs, summing to 22 min.", "BoltzTraP2, band interpolation and Boltzmann transport, 4 runs (11 atoms): from 3 s (8 bands, 88 irreducible k-points) to 11 s (10 bands, 1,576 irreducible k-points) on 4 vCPUs (Intel Xeon), summing to 21 s.", "BoltzTraP2, band interpolation and Boltzmann transport, 2 runs (11 atoms, 10 bands): 42 s (4,344 irreducible k-points) and 7.6 min (12,032 irreducible k-points) on 32 vCPUs.", "Together these used 10 vCPU-hours."]}}